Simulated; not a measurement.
{"formula": "BiB3O6", "space_group": "P2_1/c", "property": "point defect", "of": {"defect": "interstitial H"}, "method": {"name": "DD-RSH-CAM supercell at one k-point, with the atoms held where r²SCAN left them after a search in PBEsol, and corrected for its size", "program": "VASP 6.6.1, with our DFT code for the band gap and the permittivities, and pydefect 0.10.1 for the correction", "known_error": "Hydrogen's levels were 0.13 eV from measured ones on average in eight semiconductors, though in wide gaps it came out deep where a shallow state is also seen."}, "notes": ["Charges from +1 to −1 were calculated, in a supercell of 120 atoms whose images lie 8.5 Å apart. There, at one mean-value k-point, away from Γ, VASP relaxed eleven defect structures with PBEsol, and then, with r²SCAN, the best at each charge that the defect held. A relaxation stops, often at its first step in the second functional, once it is predicted to gain under 4 meV more in the first or 8 meV in the second, and that gain is counted. One that runs out of steps may have up to 50 meV left. The size correction (after Kumagai and Oba) uses a static permittivity of 11 to 26 by axis.", "Only its likeliest places were calculated, so a lower one may have been missed. Only the nearest neighbours are listed, so longer bonds may be left out.", "In our tests on nine oxides of Zn, Cd or main-group metals, DD-RSH-CAM's gap was always wider than the measured one, by 0.7 eV on average. So this gap may be too wide, and levels may lie nearer one edge or both than is given.", "The remaining notes are on the crystal's structure and ground state.", "With spin–orbit coupling a gap in r²SCAN is usually too narrow, so it needn't be nearer the real one than the gap without."], "caution": "Some of these results are doubtful; see the notes after them.", "values": {"host_band_gap_eV": 6.06, "stable_charges": [1, -1], "transition_levels": [{"charges": "+1/-1", "above_valence_band_eV": 4.69, "below_conduction_band_eV": 1.37}]}, "structure": {"cell": {"a": 4.263, "b": 11.713, "c": 7.278, "beta": 91.02}, "sites": [["Bi", "4e", 0.1609, 0.1149, 0.3695], ["B", "4e", 0.2, 0.0926, 0.8687], ["B", "4e", 0.3105, 0.6253, 0.4348], ["B", "4e", 0.319, 0.6614, 0.7941], ["O", "4e", 0.1481, 0.6266, 0.6173], ["O", "4e", 0.1929, 0.5296, 0.3215], ["O", "4e", 0.2117, 0.7223, 0.3246], ["O", "4e", 0.2288, 0.5795, 0.9389], ["O", "4e", 0.3441, 0.1581, 0.7258], ["O", "4e", 0.3559, 0.1162, 0.0411]], "relaxed_in": "r²SCAN", "starting_structure": "a calculated one from the Materials Project"}, "ground_state": {"method": "r²SCAN", "program": "our DFT code", "energy_above_hull_meV_per_atom": 0, "magnetic_order": "none"}, "notes_on_the_results": {"notes": ["VASP then ran DD-RSH-CAM on three of the defect's structures and on the perfect cell, with the atoms held. Those are the states that were stable in r²SCAN or might become so, and the hybrid hasn't tested any other charge. The valence-band top is the perfect cell's highest level, moved by r²SCAN's step from its k-point to the true top, and the gap of 6.1 eV is DD-RSH-CAM's by our DFT code. These values leave out spin–orbit coupling, which narrows the ground state's gap by 0.54 eV. DD-RSH-CAM's share of exact exchange falls from 100% at short range to 25% at long range, which is the inverse of the crystal's electronic permittivity, and is half way between at 0.3 Å.", "As the Fermi level rises through the gap, the defect's charge goes from +1 to −1. (+1/−1) lies 4.69 eV above the valence-band top and 1.37 eV below the conduction-band bottom. It takes more than one electron at once (negative U), and there the charge 0 lies 0.20 eV higher.", "Counting from the valence-band top, the study from r²SCAN's energies, in HSE06's gap of 4.9 eV, has (+1/−1) at 3.82 eV. That puts (+1/−1) 1.11 eV below HSE06's conduction-band bottom.", "At a charge of +1, it has 1 O at 0.99 Å. At a charge of −1, it has 1 Bi at 1.75 Å and 1 O at 2.04 Å.", "Another form of this crystal is 4 meV per atom lower, so this one may be unstable to a distortion that this supercell can't hold.", "The remaining notes are on the crystal's structure and ground state.", "Without spin–orbit coupling, a wide gap in r²SCAN of an oxide of Bi is typically within about 10% of the measured edge of absorption."]}, "run_times": {"this_property": ["Our DFT code, r²SCAN DFPT permittivity and Born charges with their ground state (40 atoms, 24 k-points, further k-points of its own for the field's response): 27 s on 16 vCPUs (AMD EPYC).", "Our DFT code, RPA@r²SCAN dielectric matrix at one q-point with its ground state (40 atoms, 2 k-points, 1,516 empty bands, 150 eV screening cutoff): 54 s on 16 vCPUs (AMD EPYC).", "Our DFT code, DD-RSH-CAM single point (40 atoms, 20 k-points): 2.1 min on 16 vCPUs (AMD EPYC).", "Our DFT code, DD-RSH-CAM's screened stand-in single point with band energies (40 atoms, 20 k-points, bands at 4 k-points): 3.9 min on 16 vCPUs (AMD EPYC).", "Our DFT code, r²SCAN single point (40 atoms, 24 k-points): 19 s on 4 vCPUs (AMD EPYC).", "Our DFT code, HSE06 single point with band energies (40 atoms, 20 k-points, bands at 4 k-points): 2.9 min on 16 vCPUs (AMD EPYC).", "Our DFT code, r²SCAN single point with band energies (40 atoms, 56 k-points, bands at 4 k-points): 15 s on 16 vCPUs (AMD EPYC).", "Our DFT code, r²SCAN DFPT Γ-point phonons, permittivity and Born charges with their ground state (40 atoms, 24 k-points, further k-points of its own for the field's response): 87 s on 16 vCPUs (AMD EPYC).", "pydefect, finite-size charge corrections, 14 runs: 2 to 3 s each on 4 vCPUs, summing to 33 s.", "Its runs, timed or not, include those on the perfect crystal, and the semilocal search for the defect's structures."]}}